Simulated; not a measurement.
{"formula": "CaCu3Co4O12", "space_group": "Im-3", "property": "relaxed structure and formation energy", "method": {"name": "r²SCAN", "program": "dft", "known_error": "On oxides and halides in our tests, it missed measured formation enthalpies by 0.07 eV per atom and volumes by 1% on average. Its competing phases and elements may have used any of our builds. Put on one zero, their energies agreed within 0.13 meV per atom in nine of ten, but about one magnetic run in fifty ended in another state."}, "notes": ["A learned potential took the relaxation's first steps, and DFT finished it. No distortion of lower symmetry was looked for, except any that an order of spins or orbitals brings, so the crystal may be unstable against one.", "The hull is built from a list of measured and predicted phases of these elements, in the same method. Most of those were relaxed by a learned potential and then loosely by DFT, which in a few left the potential's cell as it was.", "In our tests the cohesive energies of 22 transition metals missed by 0.4 eV per atom on average, and a compound carries its elements' errors in proportion.", "The states at the Fermi level are averaged over about 0.1 eV.", "Our list of phases has no other structure of this formula, so none was compared.", "r²SCAN binds monovalent Cu in oxides too weakly against divalent Cu and the metal, by about 0.1 eV for each Cu atom in our test against measurement. So it makes Cu₂O unstable against CuO and Cu, though the real one is stable.", "Without a U, r²SCAN can turn an insulating oxide or halide with moments into a metal.", "r²SCAN can give a metal moments that are too large, or that the real one lacks, and can choose the wrong order."], "caution": "Some of these results are doubtful; see the notes after them.", "values": {"formation_energy_eV_per_atom": -1.267, "energy_above_hull_meV_per_atom": 12, "cohesive_energy_eV_per_atom": 4.6, "band_gap_eV": 0.0, "states_at_fermi_level_per_eV_per_atom": 0.48, "unenhanced_sommerfeld_coefficient_mJ_per_K2_per_mol_of_atoms": 1.13, "density_g_per_cm3": 6.21, "volume_Å3_per_atom": 8.8, "magnetic_order": "ferromagnetic", "kind_of_order_is_decided_in_this_method": false, "net_moment_μB_per_formula_unit": 1.0, "dimensions_of_bonding": 3, "is_polar": false, "nearest_neighbours_Å": {"Cu–O": 1.84, "Co–O": 1.89, "Ca–O": 2.51}, "neighbours": {"Ca": "12 O at 2.51 Å [CaO₁₂ icosahedron]", "Cu": "8 O (4 at 1.84 and 4 at 2.65 Å) [CuO₄ square, angles 85 to 95°; 4 more O at 3.15 Å]", "Co": "6 O at 1.89 Å [CoO₆ octahedron]", "O": "2 Cu at 1.84 and 2.65 Å, 2 Co at 1.89 Å and 1 Ca at 2.51 Å"}, "shortest_distances_of_other_pairs_Å": {"Ca–Co": 3.06, "Cu–Co": 3.06, "Ca–Cu": 3.53, "Cu–Cu": 3.53, "Co–Co": 3.53}, "lowest_mixture_of_other_formulas": [{"formula": "CuCo2O4", "space_group": "I4_1/amd", "share_of_atoms": 0.55, "formation_energy_eV_per_atom": -1.187, "structure_is_from": "the Materials Project"}, {"formula": "CaCu2O4", "space_group": "I4_1/a", "share_of_atoms": 0.25, "formation_energy_eV_per_atom": -1.502, "structure_is_from": "the Materials Project"}, {"formula": "CaCo3O6", "space_group": "C2/m", "share_of_atoms": 0.143, "formation_energy_eV_per_atom": -1.74, "structure_is_from": "our own calculations"}, {"formula": "O2", "space_group": "C2/m", "share_of_atoms": 0.057, "formation_energy_eV_per_atom": -0.028, "structure_is_from": "the Materials Project"}], "energy_above_that_mixture_meV_per_atom": 12}, "structure": {"cell": {"a": 7.062}, "sites": [["Ca", "2a", 0, 0, 0], ["Cu", "6b", 0, 0.5, 0.5], ["Co", "8c", 0.25, 0.25, 0.25], ["O", "24g", 0, 0.1767, 0.3082]], "relaxed_in": "r²SCAN", "before_relaxation": {"source": "a calculated one from the Materials Project", "space_group": "Im-3", "cell": {"a": 7.259}, "sites": [["Ca", "2a", 0, 0, 0], ["Cu", "6b", 0, 0.5, 0.5], ["Co", "8c", 0.25, 0.25, 0.25], ["O", "24g", 0, 0.1742, 0.3092]]}}, "measured": ["Measurements find no magnetic order (a paramagnetic metal; quoted by Cheng et al., Physical Review B, 2011)."], "notes_on_the_results": {"notes": ["Through its 12 O, Ca shares faces with 8 Co, edges with 6 Cu, and corners with 12 Cu. Through its 8 O, Cu shares edges with 2 Ca, 4 Cu and 8 Co, and corners with 4 Ca. Through its 6 O, Co shares faces with 2 Ca, edges with 6 Cu, and corners with 6 Co (Co–O–Co 139°).", "The formation energy is relative to fcc Ca, fcc Cu, ferromagnetic fcc Co (lower in r²SCAN than its usual form) and O₂ molecules.", "The relaxed crystal is itself among the listed phases, one from the Materials Project, and the Materials Project or the COD lists a sample in its space group.", "The magnetic order is undecided, since a rougher run with opposed spins, which are slight within the atomic spheres, ended near or below parallel spins and wasn't followed up.", "The Co ions lie on a symmetry axis and, by a rough count from the net moment, may have their d level partly filled, and no run started from a Jahn–Teller distortion that alternates from ion to ion. So r²SCAN could have missed a gap that needs such a distortion, or an order of the orbitals or charges."]}, "run_times": {"relaxation_and_ground_state": ["r²SCAN single point, 17 runs: from 11 s (20 atoms, 6×6×6 k-mesh, light settings) to 1.9 min (40 atoms, 108 k-points, spin-polarised, light settings) on 4 vCPUs, summing to 10 min.", "r²SCAN single point, 6 runs (spin-polarised): from 7 s (20 atoms, 8×8×8 k-mesh) to 55 s (40 atoms, 108 k-points, light settings) on 16 vCPUs, summing to 2.1 min.", "r²SCAN single point, 2 runs (spin-polarised, light settings): 3 s (20 atoms, 5×5×5 k-mesh) and 6 s (40 atoms, 108 k-points) on one H100 GPU.", "r²SCAN relaxation, 2 runs (20 atoms, 6×6×6 k-mesh): 12 s (5 steps) and 43 s (spin-polarised, 4 steps) on 4 vCPUs.", "r²SCAN relaxation, 2 runs (20 atoms, 6×6×6 k-mesh, spin-polarised): 4 s (4 steps) and 6 s (8 steps) on one H100 GPU.", "r²SCAN relaxation (20 atoms, 6×6×6 k-mesh, spin-polarised, 9 steps): 98 s on 16 vCPUs (AMD EPYC).", "r²SCAN single point with band energies (20 atoms, 8×8×8 k-mesh, bands at 90 k-points, spin-polarised): 3 s on one H100 GPU.", "r²SCAN single point with band energies (20 atoms, 8×8×8 k-mesh, bands at 2 k-points, spin-polarised): 51 s on 4 vCPUs (Intel Xeon Platinum 8375C).", "Together these used 1.8 vCPU-hours and 24 s of an H100."]}}